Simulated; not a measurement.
{"formula": "CaYbZn4", "space_group": "Imm2", "property": "relaxed structure and formation energy", "method": {"name": "r²SCAN", "program": "dft", "known_error": "On alloys and other crystals with few anions or none in our tests, it missed measured formation enthalpies by 0.05 eV per atom and volumes by 1.5% on average. Its competing phases and elements may have used any of our builds. Put on one zero, their energies agreed within 0.13 meV per atom in nine of ten, but about one magnetic run in fifty ended in another state."}, "notes": ["A learned potential took the relaxation's first steps, and DFT finished it. No distortion of lower symmetry was looked for, except any that an order of spins or orbitals brings, so the crystal may be unstable against one.", "The values with spin–orbit coupling rest on a further run, with no atom moved. All the others leave it out.", "The hull is built from a list of measured and predicted phases of these elements, in the same method. Most of those were relaxed by a learned potential and then loosely by DFT, which in a few left the potential's cell as it was.", "The states at the Fermi level are averaged over about 0.1 eV.", "A label such as Zn1 counts that element's sites, in the structure's order.", "The formation energy is relative to fcc Ca, fcc Yb and hcp Zn.", "Our list of phases has no other structure of this formula, so none was compared.", "r²SCAN binds trivalent Yb too weakly, by about 0.6 eV for each Yb atom beyond its usual error, and divalent YbCl₂ by 0.4, in our tests against measurement. It also puts Yb's filled 4f levels too high, which narrows the gap of a compound of divalent Yb or closes it."], "caution": "Some of these results are doubtful; see the notes after them.", "structure": {"cell": {"a": 4.497, "b": 7.227, "c": 7.421}, "sites": [["Ca", "2a", 0, 0, 0], ["Yb", "2b", 0, 0.5, 0.0959], ["Zn", "4d", 0, 0.1886, 0.3856], ["Zn", "4d", 0, 0.3066, 0.7144]], "relaxed_in": "r²SCAN", "before_relaxation": {"source": "a calculated one from the Open Quantum Materials Database", "space_group": "Imm2", "cell": {"a": 4.521, "b": 7.219, "c": 7.529}, "sites": [["Ca", "2a", 0, 0, 0], ["Yb", "2b", 0, 0.5, 0.0995], ["Zn", "4d", 0, 0.1886, 0.3865], ["Zn", "4d", 0, 0.3073, 0.7151]]}}, "values": {"formation_energy_eV_per_atom": -0.348, "energy_above_hull_meV_per_atom": 4, "cohesive_energy_eV_per_atom": 2.01, "band_gap_eV": 0.0, "states_at_fermi_level_per_eV_per_atom": 0.63, "unenhanced_sommerfeld_coefficient_mJ_per_K2_per_mol_of_atoms": 1.49, "density_g_per_cm3": 6.54, "volume_Å3_per_atom": 20.1, "magnetic_order": "none", "formation_energy_with_spin_orbit_eV_per_atom": -0.354, "band_gap_with_spin_orbit_eV": 0.0, "states_at_fermi_level_with_spin_orbit_per_eV_per_atom": 0.88, "dimensions_of_bonding": 3, "is_polar": true, "nearest_neighbours_Å": {"Zn–Zn": 2.58, "Yb–Zn": 3.06, "Ca–Zn": 3.07}, "neighbours": {"Ca": "12 Zn at 3.07 to 3.29 Å and 4 Yb (2 at 3.68 and 2 at 3.75 Å)", "Yb": "12 Zn at 3.06 to 3.28 Å and 4 Ca (2 at 3.68 and 2 at 3.75 Å)", "Zn1": "4 Zn (2 at 2.58, 1 at 2.59 and 1 at 2.73 Å), 3 Yb (2 at 3.06 and 1 at 3.11 Å) and 3 Ca (1 at 3.17 and 2 at 3.29 Å)", "Zn2": "4 Zn (2 at 2.58, 1 at 2.59 and 1 at 2.80 Å), 3 Ca (1 at 3.07 and 2 at 3.09 Å) and 3 Yb (1 at 3.16 and 2 at 3.28 Å)"}, "lowest_mixture_of_other_formulas": [{"formula": "CaZn2", "space_group": "Imma", "share_of_atoms": 0.5, "formation_energy_eV_per_atom": -0.318, "structure_is_from": "the Materials Project"}, {"formula": "YbZn2", "space_group": "Imma", "share_of_atoms": 0.5, "formation_energy_eV_per_atom": -0.387, "structure_is_from": "the Materials Project"}], "energy_above_that_mixture_meV_per_atom": 4}, "notes_on_the_results": {"notes": ["The relaxed crystal is itself among the listed phases, one from OQMD.", "No lower state came from starting with parallel or opposed spins. The first, coarse run had moments, which died in the relaxation.", "Spin–orbit coupling's change in the states at the Fermi level is so large that it may come from a sharp peak in the density of states, and is then unreliable."]}, "run_times": {"relaxation_and_ground_state": ["The learned potential PET-MAD, first guess at the structure, which DFT may not use (6 atoms): 15 s on 4 vCPUs (AMD EPYC).", "r²SCAN single point, 7 runs: from 15 s (6 atoms, 256 k-points, light settings) to 34 s (6 atoms, 768 k-points) on 4 vCPUs (Intel Xeon), summing to 2.8 min.", "r²SCAN single point, 3 runs (12 atoms, 128 k-points, spin-polarised, light settings): 14 to 18 s each on 16 vCPUs (Intel Xeon), summing to 49 s.", "r²SCAN relaxation, 2 runs (6 atoms, 320 k-points, spin-polarised, 6 steps): 23 to 29 s each on 16 vCPUs (Intel Xeon).", "r²SCAN single point with band energies (6 atoms, 360 k-points, bands at 317 k-points): 16 s on 16 vCPUs (Intel Xeon).", "r²SCAN single point with density of states (6 atoms, 192 k-points, 1,536-point k-mesh for the density of states): 37 s on 4 vCPUs (Intel Xeon).", "r²SCAN+SOC single point with density of states (6 atoms, 192 k-points, 1,536-point k-mesh for the density of states): 42 s on 16 vCPUs (Intel Xeon).", "Together these used 57 vCPU-minutes."]}}